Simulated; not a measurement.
{"formula": "SrRuAl11", "space_group": "C2/m", "property": "Bader charges", "method": {"name": "r²SCAN, with Bader's analysis of the density", "program": "our DFT code", "known_error": "In our tests on over 100 crystals, our DFT code's and VASP's mean charges of an element differed by 0.01 e in the median, and by about 0.3 e at most, in perchlorates, where our DFT code's match a calculation with all the electrons."}, "notes": ["Sites are numbered by element in the order of the structure's list, and are given only where an element's atoms differ by 0.05 e or more.", "A Bader charge is not an oxidation state: in a salt it's usually smaller, and in an alloy it also counts how the atoms share the space.", "Our own script averages the atoms' charges, and gives any maximum of the density on a bond between two like atoms of a non-metal or metalloid to those atoms.", "Electrons between the atoms, as in an electride, count as an atom's unless the density has a maximum there."], "structure": {"cell": {"a": 5.243, "b": 12.771, "c": 7.153, "beta": 110.73}, "sites": [["Sr", "2a", 0, 0, 0], ["Ru", "2d", 0, 0.5, 0.5], ["Al", "2c", 0, 0, 0.5], ["Al", "4e", 0.25, 0.25, 0], ["Al", "8j", 0.1094, 0.3892, 0.2318], ["Al", "8j", 0.1887, 0.1738, 0.3618]], "relaxed_in": "r²SCAN", "starting_structure": "a calculated one from the Alexandria database"}, "values": {"mean_charges_e": {"Sr": 1.25, "Ru": -4.26, "Al": 0.27}, "charges_of_unlike_sites_e": {"Al1": 0.85, "Al2": -0.21, "Al3": 0.25, "Al4": 0.4}, "mean_basin_volumes_Å3": {"Sr": 17.8, "Ru": 34.3, "Al": 15.6}}, "ground_state": {"method": "r²SCAN", "program": "our DFT code", "energy_above_hull_meV_per_atom": 44, "magnetic_order": "none"}, "run_times": {"this_property": ["Our DFT code, r²SCAN single point with Bader charges (13 atoms, 384 k-points): 52 s on 16 vCPUs (AMD EPYC)."]}}